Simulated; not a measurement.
{"formula": "Mg2RhIrO8", "space_group": "Cmmm", "property": "orbital make-up of the electronic states", "method": {"name": "r²SCAN, with Löwdin's projections of the states", "program": "our DFT code", "known_error": "In our tests on 61 crystals, our DFT code and VASP agreed within 0.05 eV on a centre and 1 point on a share nine times in ten, but another choice of orbitals often changes a share by 10 to 60% of itself, and typically moves a centre by 0.1 eV, or by 0.3 for an early metal's d and 0.7 for a metal's p."}, "notes": ["Our DFT code projects the states on free atoms' orbitals, made orthogonal by Löwdin's method, and our own script averages over energy, so counts and shares are approximate.", "A shell's centre is the mean energy of the middle 80% of its filled states, over all its element's atoms, and its marks are the means around their 10% and 90% points. Its count includes its share of the bonds, so a formally empty shell has one too.", "What a shell has below the lowest energy that is counted, as in the 2s bands of N, O and F, is left out, so its count can be short.", "Energies are from the Fermi level, and states are counted down to −12 eV. A shell may have gaps between its marks, so its centre is a mean and needn't be a level. Weight in a distant band can pull a mark far out, and the centre too.", "Densities of states are of both spins, and are converged to about 5%, except beside narrow peaks and in dips. Those at the Fermi level are averaged over about 0.1 eV, so beside a steep edge they take in its tail.", "The rest of the states lies in shells that aren't named, such as most elements' outer s, or in no orbital, as between the atoms. Most metals' empty p shells aren't projected on, so their neighbours' counts and shares take in part of that weight.", "These states are calculated without spin–orbit coupling, which would split Ir 5d.", "The remaining notes are on the crystal's structure and ground state.", "Without a U, r²SCAN can turn an insulating oxide or halide with moments into a metal.", "The magnetic orders were compared without spin–orbit coupling, which is strong on Rh, and can change which is lowest.", "r²SCAN can give a metal moments that are too large, or that the real one lacks, and can choose the wrong order."], "caution": "The crystal's structure or ground state is in some doubt; see the notes after the results.", "structure": {"cell": {"a": 6.406, "b": 6.575, "c": 6.143}, "sites": [["Mg", "4k", 0, 0, 0.2458], ["Rh", "2b", 0.5, 0, 0], ["Ir", "2c", 0.5, 0, 0.5], ["O", "4g", 0.2116, 0, 0], ["O", "4h", 0.2158, 0, 0.5], ["O", "8n", 0, 0.3124, 0.2559]], "relaxed_in": "r²SCAN", "starting_structure": "a calculated one from the Alexandria database"}, "values": {"filled_shells": {"Rh 4d": {"electrons_per_atom": 6.6, "centre_eV": -3.89, "lower_mark_eV": -6.7, "upper_mark_eV": -0.6}, "Ir 5d": {"electrons_per_atom": 6.0, "centre_eV": -5.33, "lower_mark_eV": -7.2, "upper_mark_eV": -0.7}, "O 2p": {"electrons_per_atom": 4.9, "centre_eV": -3.21, "lower_mark_eV": -6.5, "upper_mark_eV": -0.9}}, "states_at_the_fermi_level_per_eV_per_atom": 0.064, "mean_states_per_eV_per_atom_in_ranges_from_the_fermi_level": {"−1.5 to 0 eV": 0.63, "−0.3 to 0 eV": 0.36, "0 to 0.3 eV": 0.13, "0 to 1.5 eV": 0.33}, "shares_at_the_fermi_level_percent": {"O 2p": 61, "Ir 5d": 19, "Rh 4d": 17, "the rest": 2}, "states_at_the_fermi_level_per_eV_per_atom_of_its_element": {"Rh 4d": 0.13, "Ir 5d": 0.15, "O 2p": 0.059}}, "ground_state": {"method": "r²SCAN", "program": "our DFT code", "energy_above_hull_meV_per_atom": 100, "magnetic_order": "ferromagnetic", "kind_of_order_is_decided_in_this_method": false}, "notes_on_the_results": {"notes": ["Within 1.5 eV of the Fermi level the density of states, per eV and atom and averaged over about 0.1 eV, is highest (1.10) at the lower end of that range. Within 1.5 eV of the Fermi level it is lowest (0.060) at +0.05 eV.", "The remaining notes are on the crystal's structure and ground state.", "The magnetic order is undecided, since the lowest states are too close to rank with confidence."]}, "run_times": {"this_property": ["Our DFT code, r²SCAN single point with density of states (12 atoms, 384 k-points, 2,156-point k-mesh for the density of states, spin-polarised): 38 s on 16 vCPUs (AMD EPYC)."]}}